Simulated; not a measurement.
{"series": "Responses to fields and strains: ZrO2 with 2 Y on cation sites and 2 Ta on cation sites, in a cell of 32 formula units, as a (001) film", "what_changes": "the strain", "about": "These values are gathered from the members' own records, and the series may have further members that aren't given here. A pair of members is compared in the methods that have both. The methods disagree on it if two put it in opposite orders, each by more than any stated margin, and it's otherwise too close to tell if one is within that margin. Signs are counted likewise. A percentage is null where the mean size is within the margin. Agreement between methods doesn't show that they're right.", "quantities": [{"quantity": "the polar phase's static permittivity normal to the film", "methods_and_checks": ["DFT, for one domain at 0 K, from structures that the learned potential PET-MAD proposed. Each functional has its own relaxations. Against measurements, the static permittivity of stress-free cells in r²SCAN+rVV10 had errors of −31 to +145% (8 values) in HfO2 and its alloys and −11 to +27% (6 values) in ZrO2 and its alloys."], "members": [{"member": "-2%", "r²SCAN+rVV10": 26.1, "r²SCAN": 26.8, "PBEsol": 26.8, "LDA": 25.4}, {"member": "0%", "r²SCAN+rVV10": 27.1, "r²SCAN": 28.1, "PBEsol": 27.7, "LDA": 25.8}, {"member": "2%", "r²SCAN+rVV10": 29.7, "r²SCAN": 32.1, "PBEsol": 30.2, "LDA": 27.4}], "agreement": {"margin": 0.3, "all methods": {"on_each_member's_sign": {"agree": 3, "disagree": 0}, "on_each_pair's_order": {"agree": 3, "disagree": 0}}, "r²SCAN against r²SCAN+rVV10": {"on_each_member's_sign": {"agree": 3, "disagree": 0}, "on_each_pair's_order": {"agree": 3, "disagree": 0}, "mean_difference": 1.37, "mean_absolute_difference_as_percent_of_the_mean_size": 4.9, "mean_absolute_difference_in_changes_between_members_as_percent_of_their_mean_size": 47.2}, "PBEsol against r²SCAN+rVV10": {"on_each_member's_sign": {"agree": 3, "disagree": 0}, "on_each_pair's_order": {"agree": 3, "disagree": 0}, "mean_difference": 0.6, "mean_absolute_difference_as_percent_of_the_mean_size": 2.2, "mean_absolute_difference_in_changes_between_members_as_percent_of_their_mean_size": 5.6}, "LDA against r²SCAN+rVV10": {"on_each_member's_sign": {"agree": 3, "disagree": 0}, "on_each_pair's_order": {"agree": 3, "disagree": 0}, "mean_difference": -1.43, "mean_absolute_difference_as_percent_of_the_mean_size": 5.2, "mean_absolute_difference_in_changes_between_members_as_percent_of_their_mean_size": 44.4}}}, {"quantity": "the polar phase's e33, in C/m²", "methods_and_checks": ["DFT, for one domain at 0 K, from structures that the learned potential PET-MAD proposed. Each functional has its own relaxations. Signs are for an axis along the polarisation, as counted from the fluorite structure. This quantity wasn't checked against measurements in HfO2 or ZrO2."], "members": [{"member": "-2%", "r²SCAN+rVV10": -1.03, "r²SCAN": -0.8, "PBEsol": -0.92, "LDA": -1.22}, {"member": "0%", "r²SCAN+rVV10": -1.69, "r²SCAN": -1.52, "PBEsol": -1.57, "LDA": -1.79}, {"member": "2%", "r²SCAN+rVV10": -2.4, "r²SCAN": -2.54, "PBEsol": -2.25, "LDA": -2.36}], "agreement": {"margin": 0.015, "all methods": {"on_each_member's_sign": {"agree": 3, "disagree": 0}, "on_each_pair's_order": {"agree": 3, "disagree": 0}}, "r²SCAN against r²SCAN+rVV10": {"on_each_member's_sign": {"agree": 3, "disagree": 0}, "on_each_pair's_order": {"agree": 3, "disagree": 0}, "mean_difference": 0.0867, "mean_absolute_difference_as_percent_of_the_mean_size": 10.5, "mean_absolute_difference_in_changes_between_members_as_percent_of_their_mean_size": 27.0}, "PBEsol against r²SCAN+rVV10": {"on_each_member's_sign": {"agree": 3, "disagree": 0}, "on_each_pair's_order": {"agree": 3, "disagree": 0}, "mean_difference": 0.127, "mean_absolute_difference_as_percent_of_the_mean_size": 7.4, "mean_absolute_difference_in_changes_between_members_as_percent_of_their_mean_size": 2.9}, "LDA against r²SCAN+rVV10": {"on_each_member's_sign": {"agree": 3, "disagree": 0}, "on_each_pair's_order": {"agree": 3, "disagree": 0}, "mean_difference": -0.0833, "mean_absolute_difference_as_percent_of_the_mean_size": 6.4, "mean_absolute_difference_in_changes_between_members_as_percent_of_their_mean_size": 16.8}}}, {"quantity": "the polar phase's d33 with its plane clamped, in pm/V", "methods_and_checks": ["DFT, for one domain at 0 K, from structures that the learned potential PET-MAD proposed. Each functional has its own relaxations. Signs are for an axis along the polarisation, as counted from the fluorite structure. This quantity wasn't checked against measurements in HfO2 or ZrO2."], "members": [{"member": "-2%", "r²SCAN+rVV10": -2.61, "r²SCAN": -2.01, "PBEsol": -2.41, "LDA": -3.08}, {"member": "0%", "r²SCAN+rVV10": -4.64, "r²SCAN": -4.12, "PBEsol": -4.44, "LDA": -4.92}, {"member": "2%", "note": "Its own record lists a doubt. The polar phase's softest strain has a modulus of 61 GPa in r²SCAN+rVV10, 41 GPa in r²SCAN, 58 GPa in PBEsol and 73 GPa in LDA, so the constants d that involve it are uncertain.", "r²SCAN+rVV10": -7.21, "r²SCAN": -8.21, "PBEsol": -6.96, "LDA": -7.17}], "agreement": {"margin": 0.05, "all methods": {"on_each_member's_sign": {"agree": 3, "disagree": 0}, "on_each_pair's_order": {"agree": 3, "disagree": 0}}, "r²SCAN against r²SCAN+rVV10": {"on_each_member's_sign": {"agree": 3, "disagree": 0}, "on_each_pair's_order": {"agree": 3, "disagree": 0}, "mean_difference": 0.04, "mean_absolute_difference_as_percent_of_the_mean_size": 14.7, "mean_absolute_difference_in_changes_between_members_as_percent_of_their_mean_size": 34.8}, "PBEsol against r²SCAN+rVV10": {"on_each_member's_sign": {"agree": 3, "disagree": 0}, "on_each_pair's_order": {"agree": 3, "disagree": 0}, "mean_difference": 0.217, "mean_absolute_difference_as_percent_of_the_mean_size": 4.5, "mean_absolute_difference_in_changes_between_members_as_percent_of_their_mean_size": 1.1}, "LDA against r²SCAN+rVV10": {"on_each_member's_sign": {"agree": 3, "disagree": 0}, "on_each_pair's_order": {"agree": 3, "disagree": 0}, "mean_difference": -0.237, "mean_absolute_difference_as_percent_of_the_mean_size": 5.5, "mean_absolute_difference_in_changes_between_members_as_percent_of_their_mean_size": 11.1}}}, {"quantity": "the monoclinic phase's static permittivity normal to the film, with its long axis (when stress-free) along the film's normal and its twofold axis in the film's plane", "methods_and_checks": ["DFT, for one domain at 0 K, from structures that the learned potential PET-MAD proposed. Each functional has its own relaxations. Against measurements, the static permittivity of stress-free cells in r²SCAN+rVV10 had errors of −31 to +145% (8 values) in HfO2 and its alloys and −11 to +27% (6 values) in ZrO2 and its alloys."], "members": [{"member": "-2%", "r²SCAN+rVV10": 16.1, "r²SCAN": 16.3, "PBEsol": 16.6, "LDA": 15.8}, {"member": "0%", "r²SCAN+rVV10": 16.6, "r²SCAN": 17.0, "PBEsol": 17.2, "LDA": 16.2}], "agreement": {"margin": 0.2, "all methods": {"on_each_member's_sign": {"agree": 2, "disagree": 0}, "on_each_pair's_order": {"agree": 1, "disagree": 0}}, "r²SCAN against r²SCAN+rVV10": {"on_each_member's_sign": {"agree": 2, "disagree": 0}, "on_each_pair's_order": {"agree": 1, "disagree": 0}, "mean_difference": 0.3, "mean_absolute_difference_as_percent_of_the_mean_size": 1.8, "mean_absolute_difference_in_changes_between_members_as_percent_of_their_mean_size": 40.0}, "PBEsol against r²SCAN+rVV10": {"on_each_member's_sign": {"agree": 2, "disagree": 0}, "on_each_pair's_order": {"agree": 1, "disagree": 0}, "mean_difference": 0.55, "mean_absolute_difference_as_percent_of_the_mean_size": 3.4, "mean_absolute_difference_in_changes_between_members_as_percent_of_their_mean_size": 20.0}, "LDA against r²SCAN+rVV10": {"on_each_member's_sign": {"agree": 2, "disagree": 0}, "on_each_pair's_order": {"agree": 1, "disagree": 0}, "mean_difference": -0.35, "mean_absolute_difference_as_percent_of_the_mean_size": 2.1, "mean_absolute_difference_in_changes_between_members_as_percent_of_their_mean_size": 20.0}}}]}